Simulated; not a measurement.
{"formula": "Hf2TiO6", "space_group": "P4_2/mnm", "property": "band gap's change with temperature", "method": {"name": "the non-adiabatic theory of Allen, Heine and Cardona, with r²SCAN's electrons and harmonic phonons from displaced atoms in a supercell, and a learned potential's thermal expansion", "program": "VASP 6.6.1, with our DFT code for the Born charges, the electronic permittivity and the expansion's effect on the gap; UPET 0.3.1 for the learned potentials; phonopy 4.13.0 to test the phonons; and our own scripts for the force constants, the longest polar waves, Fröhlich's estimate and the expansion", "known_error": "In our tests on tetrahedral group IV, III–V and II–VI semiconductors, 12 slopes near 300 K were typically 12% off measurement, mostly too gentle, and 15 zero-point shifts 40% off (most against the values in Miglio et al., arXiv:2011.12765), mostly too large in size, but other crystals may err far more: in LiH the method missed nearly all of the gap's measured fall from 0 to 300 K."}, "notes": ["Each shift, and each change of the cell, is from the static crystal, whose atoms are at rest. A band edge's shift is positive upward in energy. The edges' wave vectors are the ground state's, and a real or warm crystal may order its valleys otherwise. Excitons, spin–orbit coupling and the phonons' anharmonicity are left out.", "The thermal expansion is by the quasi-harmonic approximation to first order, in the learned potential PET-OMAD, on a structure that the potential relaxed and DFT didn't. Its strains are put on the cell that is given, and DFT gives their effect on the gap.", "Such potentials' expansions are typically 10 to 20% off measurement, and sometimes far more, and they often err on which axis expands more.", "The phonons were calculated in one supercell, of 72 atoms and with one wave vector for its electrons, and interpolated to a mesh of 16×16×8, with a correction for longer polar waves.", "A broadening of the levels by 20 meV leaves the polar phonons' part of the slope unsure by about 20%, and usually too steep.", "With Hf, spin–orbit coupling can change an edge and its shift.", "Fröhlich's binding, αħω, is what the field of the polar phonons alone would give a carrier at its band edge, and is only for comparison. Its mass is the square of the mean of √m over directions and over the edge's bands, a polar phonon's energy from the edge.", "A band edge's k is in the reciprocal vectors of the cell that is given.", "The gap at 300 K is the ground state's gap without spin–orbit coupling plus the shift, so it has that gap's error.", "The remaining notes are on the crystal's structure and ground state.", "In a wide-gap oxide of Ti, V, Nb, Ta, Mo or W, the gap in r²SCAN is typically 0 to 15% below the measured edge of absorption, by our tests."], "caution": "Some of these results are doubtful; see the notes after them.", "values": {"slope_at_300_K_meV_per_K": -0.37, "zero_point_shift_meV": -610, "shift_at_300_K_meV": -655, "change_from_0_to_300_K_meV": -45, "band_gap_at_300_K_in_r²SCAN_eV": 2.41, "by_vibrations_at_a_fixed_lattice": {"slope_at_300_K_meV_per_K": -0.31, "zero_point_shift_meV": -586, "shift_at_300_K_meV": -623}, "by_thermal_expansion": {"slope_at_300_K_meV_per_K": -0.05, "zero_point_shift_meV": -25, "shift_at_300_K_meV": -32}, "valence_edge_at_a_fixed_lattice": {"at": "Γ", "slope_at_300_K_meV_per_K": 0.21, "zero_point_shift_meV": 244, "shift_at_300_K_meV": 275}, "conduction_edge_at_a_fixed_lattice": {"at": "a point near k = (0.25, 0, 0)", "slope_at_300_K_meV_per_K": -0.1, "zero_point_shift_meV": -341, "shift_at_300_K_meV": -348}, "frohlich_coupling": {"hole": 3.1, "electron": 4.9}, "frohlich_binding_meV": {"hole": 265, "electron": 411}, "frohlich_mass_m_e": {"hole": 2.0, "electron": 4.8}, "mean_electronic_permittivity": 5.1, "mean_static_permittivity": 43.2, "mean_polar_phonon_meV": 85, "mean_phonon_meV": 45, "rms_displacement_along_one_axis_pm": {"O": {"0 K": 5.4, "300 K": 7.2}, "Ti": {"0 K": 3.9, "300 K": 6.6}, "Hf": {"0 K": 2.9, "300 K": 6.1}}, "volume_change_in_a_learned_potential_percent": {"0 K": 0.58, "300 K": 0.76}, "axes_change_at_300_K_in_a_learned_potential_percent": {"a": 0.27, "c": 0.23}}, "structure": {"cell": {"a": 4.756, "c": 9.4}, "sites": [["Hf", "4e", 0, 0, 0.3329], ["Ti", "2a", 0, 0, 0], ["O", "4f", 0.2956, 0.2956, 0], ["O", "8j", 0.3089, 0.3089, 0.3411]], "relaxed_in": "r²SCAN", "starting_structure": "a calculated one from the Alexandria database"}, "ground_state": {"method": "r²SCAN", "program": "our DFT code", "energy_above_hull_meV_per_atom": 50, "band_gap_eV": 3.07, "band_gap_with_spin_orbit_eV": 3.07, "magnetic_order": "none"}, "notes_on_the_results": {"notes": ["A second learned potential, PET-MAD, gives its own expansion, likewise of a structure that it relaxed, which moves the gap by −25 meV at 0 K and −36 meV at 300 K, with a slope of −0.067 meV/K.", "Halving that mesh moves the shifts at 0 and 300 K by 0 and 0 meV, and the slope by 0.00 meV/K.", "Another valley lies close to the conduction edge, and may shift differently.", "In VASP's runs for the vibrations, the gap between the wave vectors of the ground state's edges is 3.07 eV before any shift."]}, "run_times": {"this_property": ["Our DFT code, r²SCAN single point, 8 runs (18 atoms): from 11 s (75 k-points) to 18 s (192 k-points) on 4 vCPUs (AMD EPYC), summing to 2.1 min.", "Our DFT code, r²SCAN DFPT permittivity and Born charges with their ground state (18 atoms, 75 k-points, further k-points of its own for the field's response): 22 s on 4 vCPUs (AMD EPYC 9R45).", "The learned potential PET-OMAD, relaxation, and quasi-harmonic phonons in supercells (18-atom unit cell): 3.0 min on 4 vCPUs (AMD EPYC).", "Our DFT code, r²SCAN single point with band energies, 7 runs (18 atoms, 75 k-points, bands at 31 k-points): 14 to 16 s each on 4 vCPUs (AMD EPYC), summing to 1.8 min.", "The learned potential PET-MAD, relaxation, and quasi-harmonic phonons in supercells (18-atom unit cell): 4.2 min on 4 vCPUs (AMD EPYC).", "Our DFT code, r²SCAN single point with band energies, 3 runs (18 atoms, 75 k-points): from 7 s (bands at 13 k-points) to 14 s (bands at 27 k-points) on 4 vCPUs (AMD EPYC), summing to 33 s."]}}